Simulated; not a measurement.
{"formula": "ScZrNi4In2", "space_group": "P-6m2", "property": "electric field gradients and quadrupole couplings", "method": {"name": "r²SCAN", "program": "our DFT code", "known_error": "In our tests on 74 crystals, 83 quadrupole couplings of various elements lay typically 10% from the measured ones, and within 25% four times in five, though small ones can be far off."}, "notes": ["The gradients are for atoms at rest. Vzz is the tensor's principal value of largest size. A coupling is the size of eQVzz/h, for the isotope's tabulated quadrupole moment Q (Stone, IAEA, INDC(NDS)-0833, 2021). A site's number counts its element's sites in the structure's order.", "Spin–orbit coupling is left out, which can move the gradients at and beside In. In our tests it moved some heavy elements' by next to nothing, and Bi's in Bi₂Se₃ by over half."], "caution": "Some of these results are doubtful; see the notes after them.", "values": {"sites": {"Sc": {"Vzz_1e21_V_per_m2": -1.98, "asymmetry": 0.0, "isotope": "45Sc", "quadrupole_coupling_size_MHz": 10.6, "highest_NQR_line_MHz": 2.26}, "Zr": {"Vzz_1e21_V_per_m2": -3.75, "asymmetry": 0.0, "isotope": "91Zr", "quadrupole_coupling_size_MHz": 16.0, "highest_NQR_line_MHz": 4.79}, "Ni1": {"Vzz_1e21_V_per_m2": -4.11, "asymmetry": 0.0, "isotope": "61Ni", "quadrupole_coupling_size_MHz": 16.1, "highest_NQR_line_MHz": 8.04}, "Ni2": {"Vzz_1e21_V_per_m2": -2.4, "asymmetry": 0.0, "isotope": "61Ni", "quadrupole_coupling_size_MHz": 9.39, "highest_NQR_line_MHz": 4.7}, "In": {"Vzz_1e21_V_per_m2": 19.6, "asymmetry": 0.0, "Vzz_axis": "along c", "isotope": "115In", "quadrupole_coupling_size_MHz": 366, "highest_NQR_line_MHz": 61.0}}}, "structure": {"cell": {"a": 4.294, "c": 7.942}, "sites": [["Sc", "1a", 0, 0, 0], ["Zr", "1d", "1/3", "2/3", 0.5], ["Ni", "2g", 0, 0, 0.3431], ["Ni", "2h", "1/3", "2/3", 0.1612], ["In", "2i", "2/3", "1/3", 0.2445]], "relaxed_in": "r²SCAN", "starting_structure": "a calculated one from the Open Quantum Materials Database"}, "ground_state": {"method": "r²SCAN", "program": "our DFT code", "energy_above_hull_meV_per_atom": 41, "magnetic_order": "none"}, "notes_on_the_results": {"notes": ["By Löwdin's projections, In's p orbital along the axis of Vzz holds 0.77 electrons, and the two across it 0.96 each on average. These counts move charge from anions to cations, so they compare only between sites with like neighbours, and to about 0.03 electron. In our tests an imbalance of under 0.2 electron followed the gradient poorly.", "The gradient at Ni1 and Ni2 is less sure than the known error says. In our repeats of gradients over 0.3 × 10²¹ V/m² that passed our other checks, our DFT code's and VASP's sizes differed by over a quarter at 17 of 48 sites of Ni and 12 of 44 of Ir, against 4% of all others.", "At Sc, Zr, Ni1 and Ni2, a coarser mesh of k-points may change the gradient by up to a quarter, or by 0.04 × 10²¹ V/m² where it is small."]}, "run_times": {"this_property": ["Our DFT code, r²SCAN single point with electric field gradients (8 atoms, 3,971 k-points): 25 s on 16 vCPUs (AMD EPYC).", "Our DFT code, r²SCAN single point with electric field gradients (8 atoms, 1,800 k-points): 55 s on 4 vCPUs (AMD EPYC).", "Our DFT code, r²SCAN single point (8 atoms, 1,008 k-points): 38 s on 4 vCPUs (AMD EPYC).", "Together these used 13 vCPU-minutes."]}}